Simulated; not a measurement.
{"formula": "CaAg3", "space_group": "R-3m", "property": "relaxed structure and formation energy", "method": {"name": "r²SCAN", "program": "dft", "known_error": "On alloys and other crystals with few anions or none in our tests, it missed measured formation enthalpies by 0.05 eV per atom and volumes by 1.5% on average. Its competing phases and elements may have used any of our builds. Put on one zero, their energies agreed within 0.13 meV per atom in nine of ten, but about one magnetic run in fifty ended in another state."}, "notes": ["A learned potential took the relaxation's first steps, and DFT finished it. No distortion of lower symmetry was looked for, except any that an order of spins or orbitals brings, so the crystal may be unstable against one.", "The hull is built from a list of measured and predicted phases of these elements, in the same method. Most of those were relaxed by a learned potential and then loosely by DFT, which in a few left the potential's cell as it was.", "In our tests the cohesive energies of 22 transition metals missed by 0.4 eV per atom on average, and a compound carries its elements' errors in proportion.", "The states at the Fermi level are averaged over about 0.1 eV.", "A label such as Ca1 counts that element's sites, in the structure's order.", "The formation energy is relative to fcc Ca and fcc Ag."], "values": {"formation_energy_eV_per_atom": -0.219, "energy_above_hull_meV_per_atom": 15, "cohesive_energy_eV_per_atom": 2.89, "band_gap_eV": 0.0, "states_at_fermi_level_per_eV_per_atom": 0.33, "unenhanced_sommerfeld_coefficient_mJ_per_K2_per_mol_of_atoms": 0.77, "density_g_per_cm3": 7.09, "volume_Å3_per_atom": 21.29, "magnetic_order": "none", "dimensions_of_bonding": 3, "is_polar": false, "nearest_neighbours_Å": {"Ag–Ag": 2.8, "Ca–Ag": 3.24}, "neighbours": {"Ca1": "18 Ag (6 at 3.26 and 12 at 3.66 Å) and 2 Ca at 3.90 Å", "Ca2": "12 Ag (6 at 3.24, 3 at 3.34 and 3 at 3.42 Å) and 4 Ca (3 at 3.56 and 1 at 3.90 Å)", "Ag1": "6 Ag at 2.82 Å and 6 Ca at 3.34 Å [icosahedron]", "Ag2": "9 Ag (3 at 2.83, 3 at 2.85 and 3 at 3.26 Å) and 3 Ca at 3.26 Å", "Ag3": "7 Ag at 2.80 to 2.85 Å and 5 Ca (2 at 3.24, 1 at 3.42 and 2 at 3.66 Å) [icosahedron]"}, "lowest_mixture_of_other_formulas": [{"formula": "Ca2Ag7", "space_group": "Cmcm", "share_of_atoms": 0.75, "formation_energy_eV_per_atom": -0.218, "structure_is_from": "the Materials Project"}, {"formula": "CaAg2", "space_group": "Imma", "share_of_atoms": 0.25, "formation_energy_eV_per_atom": -0.28, "structure_is_from": "the Materials Project"}], "energy_above_that_mixture_meV_per_atom": 15}, "structure": {"cell": {"a": 5.651, "c": 27.709}, "sites": [["Ca", "3a", 0, 0, 0], ["Ca", "6c", 0, 0, 0.1409], ["Ag", "3b", 0, 0, 0.5], ["Ag", "6c", 0, 0, 0.3332], ["Ag", "18h", 0.1654, 0.8346, 0.2496]], "relaxed_in": "r²SCAN", "before_relaxation": {"source": "a calculated one from the Alexandria database", "space_group": "R-3m", "cell": {"a": 5.701, "c": 28.092}, "sites": [["Ca", "3a", 0, 0, 0], ["Ca", "6c", 0, 0, 0.1411], ["Ag", "3b", 0, 0, 0.5], ["Ag", "6c", 0, 0, 0.3331], ["Ag", "18h", 0.1653, 0.8347, 0.2494]]}}, "notes_on_the_results": {"notes": ["Learned potentials relaxed some other structures of this formula and put them higher, and DFT didn't calculate them, so one may still be lower. The nearest are in space groups P6_3/mmc, I4/mmm and Fm-3m, and are estimated to lie about 45, 55 and 60 meV per atom higher.", "The relaxed crystal is itself among the listed phases, one from Alexandria.", "No lower state came from starting with parallel or opposed spins."]}, "run_times": {"relaxation_and_ground_state": ["The learned potential PET-MAD, first guess at the structure, which DFT may not use (12 atoms): 12 s on 4 vCPUs (AMD EPYC).", "r²SCAN single point, 9 runs (12 atoms): from 12 s (196 k-points, light settings) to 57 s (196 k-points, spin-polarised, light settings) on 4 vCPUs (Intel Xeon), summing to 4.7 min.", "r²SCAN single point, 3 runs (24 atoms, spin-polarised, light settings): from 19 s (98 k-points) to 37 s (100 k-points) on 16 vCPUs (Intel Xeon), summing to 77 s.", "r²SCAN relaxation (12 atoms, 196 k-points, 4 steps): 11 s on 16 vCPUs (Intel Xeon).", "r²SCAN single point with band energies (12 atoms, 196 k-points, bands at 98 k-points): 15 s on 16 vCPUs (Intel Xeon).", "Together these used 47 vCPU-minutes."]}}